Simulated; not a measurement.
{"formula": "ScSiTe3", "space_group": "P-31m", "property": "quasiparticle band gap", "method": {"name": "G₀W₀ from r²SCAN, without phonons or spin–orbit coupling, but for the values that name the coupling", "program": "dft", "known_error": "In our tests on 16 semiconductors with heavy atoms, none an oxide, G₀W₀ from r²SCAN missed the measured band gap by 0.2 eV on average without spin–orbit coupling, and by 0.13 with it."}, "notes": ["Those differ slightly, which adds to the error of any difference between the runs, and can by itself fail a check.", "For the gap with spin–orbit coupling, each band edge is moved as the coupling moves it in r²SCAN.", "The DFT code gives the quasiparticle levels, and our own scripts extrapolate them in plane waves and k-points and interpolate them onto a denser mesh of k-points.", "Coordinates of k are in the reciprocal axes of the conventional cell."], "values": {"band_gap_eV": 1.61, "gap_type": "indirect", "valence_top_at": "Γ", "conduction_bottom_at": "near k = (0.67, −0.33, 0.06)", "least_direct_gap_eV": 2.02, "least_direct_gap_at": "near k = (0.67, −0.33, 0.23)", "numerical_error_eV": 0.07, "quasiparticle_weight_at_valence_top": 0.77, "quasiparticle_weight_at_conduction_bottom": 0.74, "gap_between_the_same_states_in_r²SCAN_eV": 0.83, "gap_between_the_same_states_with_bare_exchange_eV": 6.8, "band_gap_with_spin_orbit_eV": 1.37, "least_direct_gap_with_spin_orbit_eV": 1.86}, "structure": {"cell": {"a": 7.023, "c": 7.161}, "sites": [["Sc", "2c", "1/3", "2/3", 0], ["Si", "2e", 0, 0, 0.1596], ["Te", "6k", 0.3433, 0, 0.2591]], "relaxed_in": "r²SCAN+rVV10", "starting_structure": "a guess, made by putting other elements into another crystal's structure, and relaxing or resizing it with learned potentials"}, "ground_state": {"method": "r²SCAN+rVV10", "program": "dft", "energy_above_hull_meV_per_atom": 0, "band_gap_eV": 0.82, "band_gap_with_spin_orbit_eV": 0.58, "magnetic_order": "none"}, "notes_on_the_results": {"notes": ["G₀W₀ starts from r²SCAN without rVV10, whose gap on this structure is 0.83 eV.", "On 64 k-points, with the screening and the empty bands cut off at 100 eV, G₀W₀'s gap is an unconverged 1.57 eV. Extrapolating the mesh, from 27 and 64 points, changes that by +0.01 eV. Extrapolating the basis, by runs with harder PAW files and cutoffs of up to 260 eV on a coarser mesh, and by a remainder that is fitted to higher cutoffs in small cells, changes it by +0.04 eV. An edge lies between the mesh's points, where the correction is interpolated. The numerical error is about ±0.07 eV, mostly from the basis."]}, "run_times": {"this_property": ["G₀W₀@r²SCAN quasiparticle energies with their ground state, 2 runs (10 atoms, 758 bands, 100 eV screening cutoff): 19 s (3×3×3 k-mesh) and 49 s (4×4×4 k-mesh) on 16 vCPUs (AMD EPYC).", "G₀W₀@r²SCAN quasiparticle energies with their ground state (10 atoms, 3 k-points, 758 bands, 100 eV screening cutoff): 13 s on 4 vCPUs (AMD EPYC).", "G₀W₀@r²SCAN quasiparticle energies with their ground state, 2 runs (10 atoms, 3 k-points): 85 s (810 bands, 105 eV screening cutoff) and 4.8 min (1,535 bands, 165 eV screening cutoff) on 4 vCPUs (AMD EPYC).", "G₀W₀@r²SCAN quasiparticle energies with their ground state (10 atoms, 3 k-points, 2,975 bands, 260 eV screening cutoff): 9.1 min on 16 vCPUs (AMD EPYC).", "r²SCAN+rVV10 single point with band energies, 2 runs (10 atoms, 81 k-points): 10 s (bands at 6 k-points) and 10 s (bands at 3 k-points) on 4 vCPUs (AMD EPYC).", "r²SCAN single point, 2 runs (10 atoms): 10 s (150 k-points) and 14 s (4×4×4 k-mesh) on 4 vCPUs.", "r²SCAN single point with band energies (10 atoms, 81 k-points, bands at 66 k-points): 8 s on 16 vCPUs (AMD EPYC).", "r²SCAN single point with band energies, 4 runs (10 atoms, 81 k-points): from 10 s (bands at 3 k-points) to 22 s (bands at 35 k-points) on 4 vCPUs, summing to 61 s.", "r²SCAN+SOC single point with band energies (10 atoms, 4×4×4 k-mesh, with a search for the band edges over many further k-points): 16 s on 16 vCPUs (AMD EPYC).", "Together these used 3.4 vCPU-hours."]}}